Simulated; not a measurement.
{"formula": "Ir2CuB", "space_group": "Cmcm", "property": "Mössbauer parameters", "of": {"nucleus": "193Ir"}, "method": {"name": "r²SCAN", "program": "dft", "known_error": "These runs use's own PAW data, which differ from the ground state's."}, "notes": ["Spin–orbit coupling is left out, which can move the gradients at and beside Ir. In our tests it moved some heavy elements' by next to nothing, and Bi's in Bi₂Se₃ by over half."], "values": {"sites": {"Ir": {"isomer_shift_mm_per_s": -0.56, "quadrupole_splitting_mm_per_s": -2.36, "Vzz_1e21_V_per_m2": -15.2, "asymmetry": 0.23, "Vzz_axis": "along c"}}}, "structure": {"cell": {"a": 2.857, "b": 11.623, "c": 5.69}, "sites": [["Ir", "8f", 0, 0.1473, 0.0052], ["Cu", "4c", 0, 0.5007, 0.25], ["B", "4c", 0, 0.2898, 0.25]], "relaxed_in": "r²SCAN", "starting_structure": "a calculated one from the Alexandria database"}, "ground_state": {"method": "r²SCAN", "program": "dft", "energy_above_hull_meV_per_atom": 24, "magnetic_order": "none"}, "notes_on_the_results": {"notes": ["The parameters are for atoms at rest. Velocities are for the γ ray of 73 keV. The splitting has the sign of eQVzz, for the ground level's tabulated quadrupole moment Q of +751 mb (Stone, IAEA, INDC(NDS)-0833, 2021).", "By Löwdin's projections in the DFT code, Ir's d orbitals hold 7.95 electrons, and dxy + dx²−y² − (dxz + dyz)/2 − dz² is +0.03, with z along the axis of Vzz. These counts move charge from anions to cations, so they compare only between sites with like neighbours, and to about 0.03 electron. A positive imbalance makes Vzz more positive, but uneven p orbitals, which aren't counted, often outweigh it.", "The isomer shift is against Ir metal, from the density at the nucleus by a straight line that is fitted to the measured shifts of 7 sites. So few sites make the known error itself unsure, and five of them are complex ions, which we calculated in salts of our own choice."]}, "run_times": {"this_property": ["r²SCAN single point with electric field gradients (8 atoms, 4,320 k-points): 2.1 min on 4 vCPUs (Intel Xeon).", "r²SCAN single point with electric field gradients on a coarser k-mesh as a check (8 atoms, 2,160 k-points): 56 s on 4 vCPUs (Intel Xeon).", "r²SCAN single point (8 atoms, 1,120 k-points): 38 s on 4 vCPUs (AMD EPYC).", "Together these used 15 vCPU-minutes."]}}